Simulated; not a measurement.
{"formula": "W3Se2S4", "space_group": "P3m1", "property": "band gap", "method": {"name": "HSE06, without phonons or spin–orbit coupling, but for the values that name the coupling", "program": "dft", "known_error": "In our tests on 150 semiconductors to which it gave 1 to 4 eV, HSE06 missed the measured gap by 0.3 eV on average, and was up to about 1 eV too narrow in ionic ones."}, "notes": ["The change that spin–orbit coupling makes to the gap is from HSE06 made self-consistent with it.", "In our tests on 16 gaps under 4 eV, HSE06 with the coupling was 0.2 eV narrower than measured on average, and it can be 1 eV narrower in an ionic crystal."], "structure": {"cell": {"a": 3.21, "c": 19.662}, "sites": [["W", "1a", 0, 0, 0], ["W", "1a", 0, 0, 0.3569], ["W", "1b", "1/3", "2/3", 0.6729], ["Se", "1b", "1/3", "2/3", 0.0864], ["Se", "1b", "1/3", "2/3", 0.9136], ["S", "1a", 0, 0, 0.5941], ["S", "1a", 0, 0, 0.7517], ["S", "1b", "1/3", "2/3", 0.2781], ["S", "1b", "1/3", "2/3", 0.4357]], "relaxed_in": "r²SCAN+rVV10", "starting_structure": "a calculated one from the Alexandria database"}, "values": {"band_gap_eV": 1.37, "gap_type": "direct", "valence_top_at": "H", "conduction_bottom_at": "H", "least_direct_gap_eV": 1.37, "band_gap_with_spin_orbit_eV": 1.07, "least_direct_gap_with_spin_orbit_eV": 1.07}, "ground_state": {"method": "r²SCAN+rVV10", "program": "dft", "energy_above_hull_meV_per_atom": 20, "band_gap_eV": 1.05, "band_gap_with_spin_orbit_eV": 0.82, "magnetic_order": "none"}, "notes_on_the_results": {"notes": ["The conduction bands are as low at K, to within 0.01 eV."]}, "run_times": {"this_property": ["HSE06 single point with band energies, 2 runs (9 atoms): 14 s (25 k-points, bands at 2 k-points) and 53 s (144 k-points, bands at 3 k-points) on 16 vCPUs (AMD EPYC).", "HSE06+SOC single point with band energies (9 atoms, 25 k-points, bands at 2 k-points): 2.0 min on 16 vCPUs (AMD EPYC).", "Together these used 50 vCPU-minutes."]}}